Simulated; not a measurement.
{"property": "formation energy and charge levels of a defect in a 2D semiconductor or insulator", "host": "monolayer WS₂ (2H)", "formula": "WS2", "defect": "an interstitial of Zr inside the layer", "symbol": "Zr_i", "series": ["Interstitials in monolayer WS₂, with what is put in changing", "Monolayers with Zr as an interstitial, with the host changing"], "method": "Plane-wave PAW DFT in our DFT code, on a free-standing monolayer that repeats only in its plane, with no symmetry and no vibrations. r²SCAN+rVV10 made 105 rough relaxations in a cell of 48 sites at one k-point, from different sites, remade bonds, random moves and net spins, and from the lowest neutral shapes among 120 relaxations in a learned potential. The search had no starts from the learned potential PET-MAD. In 3,051 other cases its starts gave a neutral form over 0.1 eV (4% of a typical gap) below the other first starts' in 1.0%, and such a form of another defect in 2.4%. That test covered only neutral states. r²SCAN+rVV10 relaxed the lowest few at each charge in the main cell of 108 sites at Γ, and HSE06, which has no dispersion here, relaxed the lowest few of those, and each charge's shape at the next. r²SCAN+rVV10 also tried HSE06's lowest. rev-vdW-DF2 relaxed only r²SCAN+rVV10's lowest, or failing that HSE06's. Each of these three functionals has its own lattice, which is held. Forces were brought under 0.025 eV/Å. The charges from −2 to +2 were tried. The screened hybrid is a single point on HSE06's structure. It is r²SCAN with a share of exact exchange that follows the sheet's calculated screening, from 7% at short range to 100% at long range. Spin–orbit coupling is only in the values that name it, which are single points with any moment along the normal. Each listed charge's lowest state in the main cell was tested by our DFT code's search for lower electronic states. A charged cell is corrected to a lone defect by our own form of the dielectric-slab correction (after Komsa and others, Phys. Rev. X 4, 031044), with r²SCAN+rVV10's static polarisabilities and the far atoms' potentials.", "lab_check_and_known_error": "This kind missed its lab check for levels, sites and ionisation energies, and passed it for the type of doping. The levels were measured by tunnelling in Mo and W dichalcogenides on substrates, while these sheets are free, and are themselves uncertain by 0.1 to 0.35 eV. With spin–orbit shifts added, HSE06's one-electron levels missed 21 measured depths by 0.30 eV on average (14% of the gap, against a mark of 10%), mostly by being shallower, and ordered 87% of clearly different pairs rightly. Its charge transition levels missed 12 by 0.29 eV (15%), the screened hybrid's by 0.27 (14%), and both ordered only 55% rightly. HSE06 had the measured type of doping in 24 of 26 cases, and the site, shape or spin in 10 of 14, some of them measured on thicker crystals, and two hosts' ionisation energies missed by 3% on average. Before doubtful measurements were set aside those were 25 of 29, 10 of 15 and, for three hosts, 6%. No formation energy was checked against a measurement. In r²SCAN+rVV10, and mostly in Mo and W dichalcogenides, a cell about twice as large moved formation energies and levels by 0.02 eV on average (under 1% of the mean energy or gap), though a shallow carrier's can move by 0.2. In that functional VASP repeated 49 formation energies to 0.02 eV on average (0.7% of their mean size), and 99 levels to under 0.01 eV (0.3% of the gap). In 59 cases from across this kind, a search with three times the starts found an HSE06 state that was over 0.1 eV lower (4% of a typical gap) at 10 of 195 charges, by up to 0.85 eV, though at none in a Mo or W dichalcogenide.", "definitions": "A defect counts as named while its guests stay near their sites and no other atom leaves its own by most of a bond. Other defects of the same atoms, such as swaps, weren't searched in full. Charge transition levels are thermodynamic, between the lowest shapes and spins found at each charge, and include the weakly screened energy of charging a sheet in vacuum. Of the band gaps, only the screened hybrid's and G₀W₀'s have that energy too, so a level just beyond another method's edge (a negative depth) can be inside a free sheet's gap. The screened hybrid's depths can be a few tenths of an eV too large, as its gap is mostly wider than G₀W₀'s and lacks spin–orbit coupling. A substrate or a dielectric would narrow the gap, and make donors and acceptors shallower. A carrier spreads over the cell if its mean weight on the outer half of the atoms is over 60% of that on all. A charge that is only such a carrier isn't counted, and a method that doesn't hold a charge has no value for its levels. A defect that is positive at mid-gap acts as a donor, and one that is negative as an acceptor, while a neutral one may still be a deep trap. There two charges are given where a level lies within 0.1 eV, and a neutral defect's spread carrier counts as given up. The screening length is 2π times the in-plane polarisability. One-electron levels are Kohn–Sham eigenvalues above that method's valence band, aligned by the far atoms with no charge correction. They're among the ten bands on either side of the last filled one, less those that spread over the cell. Without spin or spin–orbit coupling each holds two electrons. HSE06's solid reservoirs have r²SCAN+rVV10's cells, which are scaled to its own minimum unless they hold layers, chains or molecules. In a limit that is rich in one of the host's elements, the monolayer sets the other's, and no further compound is considered. A method in which the monolayer is unstable against its elements has no such limits. Heights count from the bent sheet, and nearest atoms are in Å from the defect's middle, with z along the normal. Moments are Hirshfeld's. A small v is a vacancy.", "notes": ["In HSE06 and r²SCAN+rVV10 neutral Zr_i is metastable, since the same atoms are lower as another defect, which is described at the end. No barrier between them was calculated, and no other neutral value is of that form.", "In HSE06 the level to the charge +2 lies well inside the valence band, and isn't listed.", "In HSE06 the level to the charge -2 lies well inside the conduction band, and isn't listed."], "host_values": {"lattice_constants_Å": {"HSE06": [3.159], "r²SCAN+rVV10": [3.17], "rev-vdW-DF2": [3.173]}, "bonds_in_HSE06_Å": {"W–S": [2.4]}, "band_gap_eV": {"HSE06": 2.36, "screened hybrid": 2.93, "r²SCAN+rVV10": 1.97, "rev-vdW-DF2": 1.86, "r²SCAN+rVV10 with spin–orbit coupling": 1.71, "G₀W₀ from r²SCAN, on HSE06's structure": 2.7}, "valence_band_from_the_vacuum_eV": {"HSE06": -6.11, "screened hybrid": -6.43, "r²SCAN+rVV10": -5.95, "rev-vdW-DF2": -5.93, "r²SCAN+rVV10 with spin–orbit coupling": -5.72}, "static_screening_length_in_r²SCAN+rVV10_Å": 37.7, "formation_energy_eV_per_formula_unit": {"HSE06": -2.74, "r²SCAN+rVV10": -2.55, "rev-vdW-DF2": -2.49}}, "formation_energy_when_neutral_eV": {"caution": "Some of these results are doubtful; see the notes after them.", "from hcp Zr": {"HSE06": 5.07, "r²SCAN+rVV10": 4.96, "rev-vdW-DF2": 4.8}, "notes_on_the_results": {"caution": ["At the charge 0 the same atoms were 2.9 eV lower as another defect, in HSE06, which isn't counted."]}}, "energy_released_as_the_free_neutral_atom_joins_the_sheet_eV": {"HSE06": 0.63, "r²SCAN+rVV10": 0.99, "rev-vdW-DF2": 1.55}, "charge_with_the_Fermi_level_at_mid_gap": {"HSE06": "0", "screened hybrid": "0", "r²SCAN+rVV10": "0", "rev-vdW-DF2": "0"}, "charges_stable_within_the_gap": {"HSE06": [1, 0, -1], "screened hybrid": [1, 0, -1]}, "charge_transition_levels": [{"transition": "(+1/0)", "caution": "Some of these results are doubtful; see the notes after them.", "from_the_vacuum_eV": {"HSE06": -5.76, "screened hybrid": -5.75, "r²SCAN+rVV10": -5.71, "rev-vdW-DF2": -5.79, "r²SCAN+rVV10 with spin–orbit coupling": -5.7}, "above_the_valence_band_eV": {"HSE06": 0.36, "screened hybrid": 0.69, "r²SCAN+rVV10": 0.24, "rev-vdW-DF2": 0.14, "r²SCAN+rVV10 with spin–orbit coupling": 0.02}, "below_the_conduction_band_eV": {"HSE06": 2.0, "screened hybrid": 2.24, "r²SCAN+rVV10": 1.73, "rev-vdW-DF2": 1.72, "r²SCAN+rVV10 with spin–orbit coupling": 1.69}, "notes_on_the_results": {"caution": ["At the charge +1 the same atoms were 2.2 eV lower as another defect, in r²SCAN+rVV10's rough search, which isn't counted. At the charge 0 the same atoms were 2.9 eV lower as another defect, in HSE06, which isn't counted."]}}, {"transition": "(0/-1)", "caution": "Some of these results are doubtful; see the notes after them.", "from_the_vacuum_eV": {"HSE06": -4.19, "screened hybrid": -4.19, "r²SCAN+rVV10": -4.2, "rev-vdW-DF2": -4.21, "r²SCAN+rVV10 with spin–orbit coupling": -4.21}, "above_the_valence_band_eV": {"HSE06": 1.93, "screened hybrid": 2.24, "r²SCAN+rVV10": 1.75, "rev-vdW-DF2": 1.72, "r²SCAN+rVV10 with spin–orbit coupling": 1.51}, "below_the_conduction_band_eV": {"HSE06": 0.43, "screened hybrid": 0.69, "r²SCAN+rVV10": 0.22, "rev-vdW-DF2": 0.15, "r²SCAN+rVV10 with spin–orbit coupling": 0.2}, "notes_on_the_results": {"caution": ["At the charge 0 the same atoms were 2.9 eV lower as another defect, in HSE06, which isn't counted. At the charge -1 the same atoms were 0.4 eV lower as another defect, in HSE06, which isn't counted."]}}], "agreement_of_the_methods": "HSE06, r²SCAN+rVV10 and rev-vdW-DF2 agree on the sign of the formation energy from the elements, and span 0.27 eV, or 5% of the largest. HSE06, screened hybrid, r²SCAN+rVV10 and rev-vdW-DF2 agree on its charge at mid-gap. From the vacuum, the 4 functionals' (+1/0) levels span 0.08 eV, or 3% of HSE06's gap. From the vacuum, the 4 functionals' (0/-1) levels span 0.02 eV, or 1% of HSE06's gap.", "states": [{"charge": 1, "method": "HSE06", "net_spin_μB": 1, "structure": "One W lies 1.07 Å along the normal and 0.54 Å sideways from a site of W, with 4 S at 2.26 (×2), 2.34 and 2.87 Å, 1 Zr at 2.53 Å and 6 W at 3.00 (×2), 3.55 (×2) and 3.79 (×2) Å. From it, that site's other neighbours are 3 S at 3.76 (×2) and 3.85 Å. One Zr lies 1.45 Å along the normal and 0.37 Å sideways from a site of W, with 4 S at 2.38 (×2), 2.45 and 3.08 Å and 7 W at 2.53, 3.26 (×2), 3.62 (×2) and 3.74 (×2) Å.", "largest_moments_μB": ["W 0.19", "W 0.19", "W 0.15", "W 0.15"], "Bader_charges_e": ["W +0.79", "Zr +1.76"], "one_electron_levels_in_the_gap_eV": {"HSE06": ["0.12: up, filled, 66% on W, 31% on S", "0.26: up, filled, 61% on W, 37% on S", "1.44: up, empty, 66% on W, 28% on S, 7% on Zr", "2.14: up, empty, 66% on W, 28% on S, 6% on Zr", "0.16: down, filled, 66% on W, 32% on S", "0.92: down, empty, 60% on W, 38% on S", "1.49: down, empty, 66% on W, 27% on S, 7% on Zr", "2.22: down, empty, 63% on W, 28% on S, 8% on Zr"], "r²SCAN+rVV10 with spin–orbit coupling": ["0.02: filled", "0.10: filled", "0.42: empty", "0.84: empty", "0.89: empty", "1.49: empty", "1.55: empty", "1.65: empty"]}, "charge_correction_eV": 0.83, "nearest_atoms": ["W 0.20 0.12 1.04", "Zr 0.06 0.03 -1.49", "S -0.40 2.18 1.73", "S 1.69 -1.44 1.73", "S -1.79 -1.03 1.46", "S -0.38 2.33 -1.95", "S 1.83 -1.49 -1.95", "S -2.04 -1.18 -1.81", "S 2.66 1.53 1.47", "W 2.96 -0.38 -0.05", "W 1.15 2.75 -0.05", "S 2.73 1.57 -1.54", "W -3.41 -0.11 -0.10", "W -1.80 -2.90 -0.10", "W -1.91 2.74 -0.10", "W 1.42 -3.02 -0.10"]}, {"charge": 0, "method": "HSE06", "net_spin_μB": 0, "structure": "One W lies 1.07 Å along the normal and 0.46 Å sideways from a site of W, with 4 S at 2.26 (×2), 2.30 and 3.00 Å, 1 Zr at 2.53 Å and 6 W at 3.04 (×2), 3.52 (×2) and 3.73 (×2) Å. From it, that site's other neighbours are 3 S at 3.77 (×2) and 3.86 Å. One Zr lies 1.45 Å along the normal and 0.30 Å sideways from a site of W, with 4 S at 2.38 (×2), 2.42 and 3.17 Å and 7 W at 2.53, 3.30 (×2), 3.59 (×2) and 3.68 (×2) Å.", "Bader_charges_e": ["W +0.81", "Zr +1.77"], "one_electron_levels_in_the_gap_eV": {"HSE06": ["0.35: filled, 65% on W, 31% on S", "0.55: filled, 60% on W, 38% on S", "1.58: empty, 65% on W, 28% on S, 7% on Zr"], "r²SCAN+rVV10 with spin–orbit coupling": ["0.17 (×2): filled", "0.38 (×2): filled", "0.99 (×2): empty"]}, "nearest_atoms": ["W 0.18 0.10 1.04", "Zr 0.04 0.02 -1.48", "S -0.34 2.18 1.76", "S 1.72 -1.38 1.76", "S -1.78 -1.03 1.49", "S -0.32 2.33 -1.96", "S 1.86 -1.44 -1.96", "S -2.03 -1.17 -1.86", "S 2.75 1.59 1.46", "W 2.99 -0.34 -0.04", "W 1.20 2.76 -0.04", "W -3.37 -0.07 -0.11", "W -1.74 -2.89 -0.11", "S 2.79 1.61 -1.54", "W -1.86 2.74 -0.09", "W 1.44 -2.98 -0.09"]}, {"charge": -1, "method": "HSE06", "net_spin_μB": 1, "structure": "One W lies 1.58 Å along the normal and 0.99 Å sideways from a site of W, with 4 S at 2.28 (×2), 2.50 and 2.53 Å, 1 Zr at 2.50 Å and 4 W at 2.84 (×2) and 3.85 (×2) Å. From it, that site's other neighbours are 3 S at 3.81 (×2) and 4.65 Å. One Zr lies 0.69 Å along the normal from a site of W, with 4 S at 2.42 (×2), 2.45 and 2.58 Å and 7 W at 2.50, 3.24 (×2), 3.33 (×2) and 3.42 (×2) Å. The sheet bends by 0.2 Å across the cell.", "largest_moments_μB": ["W 0.58"], "Bader_charges_e": ["W +0.76", "Zr +1.79"], "one_electron_levels_in_the_gap_eV": {"HSE06": ["0.04: up, filled, 57% on W, 34% on S, 10% on Zr", "0.37: up, filled, 63% on W, 31% on S, 5% on Zr", "0.69: up, filled, 55% on W, 38% on S, 7% on Zr", "1.03: up, filled, 63% on W, 33% on S, 5% on Zr", "2.29: up, empty, 68% on W, 31% on S", "0.19: down, filled, 55% on W, 32% on S, 13% on Zr", "0.49: down, filled, 62% on W, 32% on S, 6% on Zr", "0.77: down, filled, 56% on W, 36% on S, 8% on Zr", "2.23: down, empty, 59% on W, 34% on S, 7% on Zr"], "r²SCAN+rVV10 with spin–orbit coupling": ["0.04: filled", "0.21: filled", "0.30: filled", "0.53: filled", "0.58: filled", "0.90: filled", "1.50: empty", "1.62: empty", "1.68: empty"]}, "charge_correction_eV": 0.77, "nearest_atoms": ["W 0.41 0.24 1.59", "Zr -0.41 -0.24 -0.72", "S -1.77 -1.02 1.34", "S -0.70 2.20 1.91", "S 1.56 -1.70 1.91", "S -0.48 1.98 -1.68", "S 1.47 -1.40 -1.69", "S -2.29 -1.32 -1.87", "S 2.57 1.48 1.77", "W 0.99 2.64 0.19", "W 2.79 -0.46 0.19", "W -3.60 -0.20 -0.10", "W -1.97 -3.01 -0.10", "W -2.13 2.64 -0.04", "W 1.22 -3.16 -0.04", "S 2.58 1.49 -1.30"]}], "lowest_neutral_shapes_of_the_search": [{"method": "r²SCAN+rVV10, roughly, in the small cell", "above_the_lowest_eV": 0.0, "net_spin_μB": 0, "structure": "One W lies 1.07 Å along the normal and 0.35 Å sideways from a site of W, with 4 S at 2.25 (×2), 2.28 and 3.18 Å, 1 Zr at 2.53 Å and 6 W at 3.12 (×2), 3.46 (×2) and 3.65 (×2) Å. From it, that site's other neighbours are 3 S at 3.79 (×2) and 3.82 Å. One Zr lies 1.46 Å along the normal and 0.26 Å sideways from a site of W, with 4 S at 2.38 (×2), 2.42 and 3.25 Å and 7 W at 2.53, 3.33 (×2), 3.56 (×2) and 3.66 (×2) Å."}, {"method": "r²SCAN+rVV10, roughly, in the small cell", "above_the_lowest_eV": 0.9, "net_spin_μB": 0, "structure": "One W lies 0.79 Å along the normal and 0.73 Å sideways from a site of W, with 5 S at 2.26, 2.30, 2.36, 2.52 and 3.04 Å, 1 Zr at 2.63 Å and 4 W at 2.77, 2.82, 3.33 and 3.44 Å. From it, that site's other neighbours are 2 S at 3.56 and 4.48 Å. One Zr lies 1.37 Å along the normal and 0.81 Å sideways from a site of W, with 5 S at 2.37, 2.39, 2.55, 2.66 and 2.79 Å and 5 W at 2.63, 2.88, 2.98, 3.48 and 3.74 Å. The sheet bends by 0.2 Å across the cell."}, {"method": "r²SCAN+rVV10, roughly, in the small cell", "above_the_lowest_eV": 2.09, "net_spin_μB": 0, "structure": "One W lies in the sheet's middle plane, in a hollow, with 5 W at 2.37 (×2), 3.70 and 3.72 (×2) Å, 1 Zr at 2.41 Å and 6 S at 2.43 Å. One Zr lies 0.59 Å sideways from a site of W, with 6 S at 2.38 (×2), 2.76 (×2) and 2.80 (×2) Å and 5 W at 2.41, 2.77, 2.81, 3.24 and 3.30 Å. Of the host's atoms, these have drawn together: W–W from 3.17 to 2.75 Å, W–W from 3.17 to 2.76 Å (×2) and W–W from 3.17 to 2.77 Å."}], "the_same_neutral_atoms_as_another_defect": {"lower_by_eV": {"HSE06": 2.94, "r²SCAN+rVV10": 2.85}, "method": "HSE06", "net_spin_μB": 0, "structure": "One S lies 2.50 Å outwards and 0.71 Å sideways from a site of S, with 1 Zr at 2.22 Å. From it, that site's other neighbours are 3 W at 4.18, 4.69 and 4.71 Å. One Zr lies 0.80 Å outwards and 0.72 Å sideways from a site of S, with 5 S at 2.22, 2.64 (×2) and 3.31 (×2) Å and 4 W at 2.92 (×2), 3.38 and 3.74 Å."}, "run_times": ["r²SCAN+rVV10 single point in our DFT code (48 atoms): 13 s on 4 vCPUs (AMD EPYC).", "r²SCAN+rVV10 rough relaxations of the search, up to eight in turn, in our DFT code, 22 runs (49 atoms): 60 to 1,558 s each on 4 vCPUs (AMD EPYC 9755).", "relaxations with a learned potential, and not DFT (49 atoms): 4 s on one shared H100.", "r²SCAN+rVV10 single point in our DFT code, 7 runs (108 to 109 atoms): 21 to 115 s each on 16 vCPUs (AMD EPYC, AMD EPYC 9755, Intel Xeon 6975P-C).", "r²SCAN+rVV10 relaxation in our DFT code, 7 runs (109 atoms): 72 to 206 s each on 16 vCPUs (AMD EPYC 9755).", "HSE06 single point in our DFT code (108 atoms): 15 s on one H200.", "HSE06 relaxation in our DFT code, 11 runs (109 atoms): 12 to 19 s each on one H100.", "r²SCAN+rVV10 search for a lower electronic state in our DFT code, 6 runs (109 atoms): 280 to 868 s each on 16 vCPUs (AMD EPYC 9755, Intel Xeon 6975P-C).", "HSE06 search for a lower electronic state in our DFT code, 6 runs (109 atoms): 33 to 62 s each on one H100.", "screened hybrid single point in our DFT code (108 atoms): 20 s on one H200.", "screened hybrid single point with a search for a lower electronic state in our DFT code, 5 runs (109 atoms): 38 to 81 s each on one H100.", "rev-vdW-DF2 single point in our DFT code (108 atoms): 19 s on 16 vCPUs (AMD EPYC).", "rev-vdW-DF2 relaxation with a search for a lower electronic state in our DFT code, 5 runs (109 atoms): 83 to 405 s each on 16 vCPUs (AMD EPYC 9755).", "r²SCAN+rVV10 spin–orbit single point in our DFT code (108 atoms): 9 s on one H200.", "r²SCAN+rVV10 spin–orbit single point with a search for a lower electronic state in our DFT code, 5 runs (109 atoms): 20 to 39 s each on one H100."]}